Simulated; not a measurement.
{"material": "amorphous SiO₂/largely crystalline HfO₂ with an oxide layer of 50% In and 50% U", "family": "dipole layers between amorphous silica and largely crystalline hafnia", "design": {"dopant": "U", "codopant": "In", "share": 50}, "added_cations_1e14_per_cm2": {"In": 3.63, "U": 3.63}, "method": "Learned potentials made this structure. NEP89 quenched the two films, and PET-MAD relaxed them, and then, with every mass set to 25 u, melted the middle of the stack at 5000 K, held it at 3200 K for 4.5 ps, cooled it to 1400 K in 9 ps and then to 100 K, and relaxed it. r²SCAN at 500 eV (PAW, Γ point, dipole correction) then relaxed it for up to 12 steps, towards 0.12 eV/Å. Atoms tagged 0 stayed where the potentials put them, and those tagged 2 moved as one body. The undoped stacks' and crystalline oxides' values were calculated beforehand in the DFT code, with the same PAW files. A threshold shift is the vacuum step of a blank, which is the same stack with a layer of HfO₂, less this stack's.", "check_against_measurements": "This method missed its check: for six elements, differences between mean shifts were 0.32 V off, where 0.25 was allowed and predicting no change gives 0.44. That supports a large change's direction, and not its size. The other quantities are unchecked. No measured shift was compared for In. No measured shift was compared for U.", "limits": "There is no silicon channel, gate metal or fixed charge, and the layer was put at the interface by hand. The potentials have no explicit long-range electrostatics. PET-MAD's energies favour large dipoles more than r²SCAN's do, so it probably exaggerates differences between layers. The slab's free faces can set its gap. The melt's height is fixed by an assumed volume for each oxide, which the added thickness mostly repeats.", "note": "This is one small glass. Its step scatters from glass to glass by 0.6 to 1.2 V, depending on the layer, so only the mean of many is a prediction. A state's shares are as the DFT code divides it among the atoms, and another division would give other shares.", "zero_of_the_shifts": "The blank only adds HfO₂ to HfO₂, which should shift nothing, yet its vacuum step lies 0.26 ± 0.05 V from that of the stack with no layer, for an unknown cause. So the zero of these shifts is unsure by about that much, and those from the blank were mostly more negative than the measured ones. This layer's mean shift is negative from the blank and positive from the stack with no layer, so the calculation doesn't show which way it moves a threshold.", "threshold_shift_of_all_cells_V": {"mean": -0.14, "standard_error": 0.062, "cells": 125, "mean_from_the_stack_with_no_layer": 0.115}, "r2SCAN": {"vacuum_step_hafnia_less_silica_eV": -1.209, "slab_gap_eV": 1.222, "highest_filled_state_shares": {"O": 0.95, "Si": 0.0, "Hf": 0.05, "In": 0.0, "U": 0.0}, "lowest_empty_state_shares": {"O": 0.1, "Si": 0.0, "Hf": 0.0, "In": 0.0, "U": 0.89}, "threshold_shift_V": -0.466, "largest_force_left_eV_per_angstrom": 0.103, "dopants": {"In": {"effective_coordination_number": 4.93, "oxygen_bond_angstrom": 2.15, "share_of_its_oxygens_on_Si": 0.17, "share_of_its_oxygens_on_Hf": 0.78}, "U": {"effective_coordination_number": 4.29, "oxygen_bond_angstrom": 1.99, "share_of_its_oxygens_on_Si": 0.22, "share_of_its_oxygens_on_Hf": 0.5}}, "Si_O_Si_bridges": 41, "oxygens_on_one_Si": 14, "O_O_bonds": 0}, "structure_from_the_learned_potentials": {"cell_angstrom": [10.5, 10.5, 30.0], "elements": "O O O Si O O O Si Si Si O O O O Si O O O O O O O O O O Si Si O O O Si Si O Si O O Si O O O Si Si Si O Si O O Si O O O O O O O O Si O Si O O Si Si O Si O Si Si O Si O O O Hf O O Hf O O Hf O O O Hf O O Hf Hf Hf O O Hf Hf O O O Hf Hf O O O O O O O Hf O Hf Hf Hf O O O O O O O Hf O O Hf O O Hf O Hf O O O Hf Hf O Hf O O O O O O O O Hf Hf O O O O O O In U O U O O In In O U O O O O O O O U O In O", "tags": "10011101101011011000001010011010111000100000101001110010001011000011011122122111111212222111221121222212211112121222111122112111111121211222212111111111111111111111111111", "positions_angstrom": [[5.251, 7.361, 13.517], [8.244, 7.063, 5.217], [1.873, 1.411, 7.036], [3.333, 3.0, 13.991], [5.843, 7.187, 10.962], [2.382, 6.347, 10.188], [1.326, 9.439, 7.306], [7.344, 6.619, 10.842], [9.796, 2.607, 9.712], [7.905, 9.722, 8.513], [6.467, 1.265, 11.787], [9.821, 8.393, 6.496], [8.481, 7.84, 10.704], [8.566, 3.459, 15.494], [4.308, 3.884, 6.426], [1.898, 2.658, 13.232], [5.526, 3.294, 10.426], [9.495, 9.501, 8.842], [7.973, 9.884, 5.302], [5.726, 4.216, 5.702], [7.394, 2.097, 5.57], [3.8, 10.243, 7.531], [3.922, 5.717, 12.086], [7.485, 3.846, 7.619], [7.396, 5.829, 9.438], [7.238, 3.66, 6.006], [0.405, 1.994, 6.786], [0.488, 2.626, 10.832], [7.972, 6.041, 12.217], [1.698, 5.361, 7.772], [2.218, 9.184, 11.248], [2.68, 9.256, 8.153], [3.048, 3.886, 10.324], [5.004, 7.563, 17.398], [8.622, 1.665, 10.304], [7.784, 0.582, 7.632], [1.443, 4.853, 6.242], [3.001, 4.612, 5.731], [4.459, 2.73, 12.844], [8.394, 4.509, 5.228], [8.338, 4.94, 8.477], [3.43, 1.327, 7.426], [1.965, 6.646, 8.712], [0.536, 7.417, 8.769], [4.634, 7.219, 12.059], [4.382, 4.26, 8.03], [9.304, 4.147, 9.514], [0.031, 8.687, 7.898], [7.431, 8.528, 7.474], [2.394, 9.668, 9.704], [6.362, 7.122, 18.256], [0.817, 8.306, 11.329], [0.649, 3.451, 6.149], [0.347, 5.81, 5.439], [7.122, 10.028, 9.885], [4.195, 2.248, 6.339], [9.213, 5.822, 5.754], [9.158, 5.789, 7.381], [5.834, 2.758, 11.964], [9.852, 1.128, 5.906], [3.533, 8.31, 11.635], [0.729, 3.352, 12.291], [8.248, 0.815, 6.078], [3.086, 7.684, 8.093], [8.273, 8.459, 6.059], [10.147, 2.132, 8.181], [2.682, 5.166, 11.209], [4.258, 3.355, 9.406], [3.798, 1.894, 8.898], [7.71, 0.542, 11.046], [1.353, 4.851, 12.049], [3.251, 10.266, 16.544], [9.226, 1.036, 22.507], [5.303, 9.873, 23.208], [4.276, 6.345, 16.604], [4.029, 2.73, 24.405], [5.502, 6.193, 22.895], [9.674, 6.412, 14.171], [9.612, 7.906, 22.028], [8.773, 3.923, 19.968], [8.299, 1.761, 19.883], [2.066, 0.427, 18.592], [5.694, 2.506, 20.775], [2.922, 7.756, 24.152], [0.906, 0.746, 15.114], [1.134, 4.406, 22.712], [5.396, 2.66, 22.865], [7.856, 0.993, 24.043], [0.465, 6.402, 22.695], [5.788, 8.587, 16.433], [3.443, 1.893, 15.179], [3.314, 7.598, 20.471], [2.682, 4.409, 24.014], [3.483, 9.711, 24.6], [9.047, 3.85, 22.108], [7.338, 6.752, 21.991], [0.064, 2.604, 22.972], [2.215, 0.819, 20.563], [6.101, 8.142, 23.697], [6.951, 5.981, 24.392], [3.888, 4.313, 22.369], [6.416, 4.379, 22.488], [3.976, 9.725, 13.969], [8.816, 9.514, 24.005], [1.228, 8.351, 23.242], [8.314, 4.631, 13.73], [0.948, 2.485, 21.069], [2.056, 9.039, 17.729], [6.511, 0.801, 19.934], [8.077, 7.615, 23.566], [6.403, 9.411, 20.798], [9.225, 2.663, 24.524], [0.985, 6.238, 17.207], [1.551, 2.739, 24.577], [1.652, 6.164, 24.456], [1.206, 0.747, 23.036], [5.186, 6.685, 20.674], [10.203, 6.772, 18.902], [8.595, 10.137, 12.077], [6.871, 4.091, 18.846], [10.313, 9.843, 22.443], [3.956, 7.783, 22.493], [0.31, 10.318, 20.552], [3.436, 1.611, 17.347], [6.24, 0.05, 24.783], [7.044, 7.498, 20.212], [8.739, 8.361, 19.217], [3.33, 5.069, 19.272], [9.449, 3.897, 18.048], [4.909, 3.588, 19.232], [2.053, 4.26, 20.699], [0.106, 8.845, 13.77], [7.988, 4.307, 23.89], [8.878, 6.674, 17.166], [6.519, 0.932, 22.478], [4.367, 3.508, 17.305], [1.461, 7.799, 19.369], [6.75, 2.746, 24.373], [9.381, 6.039, 23.902], [3.906, 0.934, 22.529], [4.107, 6.021, 24.414], [7.638, 8.576, 17.216], [2.781, 1.129, 24.176], [3.126, 9.566, 20.763], [6.952, 5.407, 15.227], [5.088, 1.398, 18.566], [7.443, 10.303, 18.224], [3.435, 4.46, 14.706], [1.802, 8.368, 15.727], [2.701, 4.902, 17.1], [2.412, 10.377, 14.447], [2.114, 6.286, 21.45], [10.422, 2.769, 16.357], [1.999, 10.37, 12.304], [3.86, 8.142, 18.4], [9.424, 0.046, 19.019], [7.717, 4.778, 17.057], [1.821, 2.915, 17.393], [9.525, 8.246, 12.35], [0.008, 8.81, 17.473], [8.472, 5.932, 19.805], [0.286, 5.032, 20.009], [8.685, 8.678, 15.524], [9.819, 3.512, 13.027], [0.638, 4.194, 15.477], [3.155, 2.582, 19.949], [10.375, 7.523, 15.737], [9.892, 1.249, 17.342], [5.015, 5.781, 14.707], [6.851, 3.696, 12.778]]}, "structure_after_r2SCAN": {"cell_angstrom": [10.5, 10.5, 30.0], "elements": "O O O Si O O O Si Si Si O O O O Si O O O O O O O O O O Si Si O O O Si Si O Si O O Si O O O Si Si Si O Si O O Si O O O O O O O O Si O Si O O Si Si O Si O Si Si O Si O O O Hf O O Hf O O Hf O O O Hf O O Hf Hf Hf O O Hf Hf O O O Hf Hf O O O O O O O Hf O Hf Hf Hf O O O O O O O Hf O O Hf O O Hf O Hf O O O Hf Hf O Hf O O O O O O O O Hf Hf O O O O O O In U O U O O In In O U O O O O O O O U O In O", "tags": "10011101101011011000001010011010111000100000101001110010001011000011011122122111111212222111221121222212211112121222111122112111111121211222212111111111111111111111111111", "positions_angstrom": [[5.28, 7.378, 13.449], [8.244, 7.063, 5.217], [1.873, 1.411, 7.036], [3.288, 2.943, 13.927], [5.795, 7.236, 10.869], [2.368, 6.345, 10.191], [1.326, 9.439, 7.306], [7.289, 6.646, 10.773], [9.792, 2.601, 9.701], [7.905, 9.722, 8.513], [6.49, 1.25, 11.809], [9.821, 8.393, 6.496], [8.467, 7.831, 10.653], [8.449, 3.446, 15.401], [4.308, 3.884, 6.426], [1.857, 2.624, 13.17], [5.542, 3.262, 10.403], [9.495, 9.501, 8.842], [7.973, 9.884, 5.302], [5.726, 4.216, 5.702], [7.394, 2.097, 5.57], [3.8, 10.243, 7.531], [3.928, 5.738, 12.073], [7.485, 3.846, 7.619], [7.363, 5.836, 9.392], [7.238, 3.66, 6.006], [0.405, 1.994, 6.786], [0.504, 2.631, 10.79], [7.882, 6.069, 12.157], [1.698, 5.361, 7.772], [2.184, 9.192, 11.223], [2.68, 9.256, 8.153], [3.071, 3.89, 10.331], [4.872, 7.526, 17.231], [8.642, 1.64, 10.318], [7.784, 0.582, 7.632], [1.443, 4.853, 6.242], [3.001, 4.612, 5.731], [4.429, 2.668, 12.796], [8.394, 4.509, 5.228], [8.338, 4.94, 8.477], [3.43, 1.327, 7.426], [1.965, 6.646, 8.712], [0.536, 7.417, 8.769], [4.625, 7.255, 12.008], [4.382, 4.26, 8.03], [9.282, 4.142, 9.527], [0.031, 8.687, 7.898], [7.431, 8.528, 7.474], [2.363, 9.677, 9.691], [6.227, 7.053, 18.073], [0.769, 8.306, 11.313], [0.649, 3.451, 6.149], [0.347, 5.81, 5.439], [7.113, 10.028, 9.88], [4.195, 2.248, 6.339], [9.213, 5.822, 5.754], [9.158, 5.789, 7.381], [5.814, 2.729, 11.942], [9.852, 1.128, 5.906], [3.49, 8.314, 11.606], [0.708, 3.354, 12.248], [8.248, 0.815, 6.078], [3.086, 7.684, 8.093], [8.273, 8.459, 6.059], [10.147, 2.132, 8.181], [2.685, 5.167, 11.205], [4.264, 3.349, 9.398], [3.798, 1.894, 8.898], [7.714, 0.528, 11.041], [1.355, 4.849, 12.04], [3.142, 10.232, 16.511], [9.084, 0.929, 22.358], [5.161, 9.766, 23.059], [4.149, 6.323, 16.414], [3.887, 2.623, 24.257], [5.36, 6.086, 22.746], [9.626, 6.462, 13.987], [9.475, 7.805, 21.855], [8.646, 3.84, 19.846], [8.165, 1.709, 19.761], [1.898, 0.447, 18.497], [5.564, 2.425, 20.643], [2.78, 7.649, 24.003], [0.802, 0.757, 15.052], [0.992, 4.299, 22.564], [5.254, 2.553, 22.716], [7.714, 0.886, 23.894], [0.323, 6.295, 22.546], [5.652, 8.586, 16.304], [3.376, 1.835, 15.113], [3.179, 7.46, 20.335], [2.54, 4.302, 23.866], [3.341, 9.604, 24.452], [8.912, 3.751, 21.962], [7.187, 6.668, 21.838], [-0.078, 2.497, 22.823], [2.087, 0.754, 20.472], [5.959, 8.035, 23.548], [6.809, 5.874, 24.244], [3.746, 4.206, 22.221], [6.274, 4.272, 22.339], [3.844, 9.627, 13.966], [8.674, 9.407, 23.857], [1.086, 8.244, 23.094], [8.274, 4.634, 13.668], [0.795, 2.407, 20.91], [1.956, 9.049, 17.74], [6.374, 0.736, 19.806], [7.935, 7.508, 23.418], [6.254, 9.322, 20.621], [9.083, 2.556, 24.376], [0.844, 6.187, 17.072], [1.409, 2.632, 24.428], [1.51, 6.058, 24.307], [1.064, 0.64, 22.888], [5.056, 6.544, 20.508], [10.05, 6.7, 18.817], [8.585, 10.08, 12.064], [6.745, 3.995, 18.726], [10.171, 9.736, 22.295], [3.814, 7.676, 22.345], [0.18, 10.226, 20.413], [3.311, 1.593, 17.294], [6.098, -0.057, 24.634], [6.892, 7.398, 20.06], [8.575, 8.301, 19.064], [3.162, 5.052, 19.153], [9.368, 3.902, 17.932], [4.779, 3.57, 19.159], [1.908, 4.182, 20.576], [0.082, 8.833, 13.709], [7.846, 4.2, 23.742], [8.771, 6.674, 17.022], [6.377, 0.825, 22.33], [4.253, 3.486, 17.231], [1.322, 7.671, 19.261], [6.608, 2.639, 24.224], [9.239, 5.932, 23.754], [3.764, 0.827, 22.38], [3.965, 5.914, 24.265], [7.49, 8.573, 17.08], [2.639, 1.022, 24.027], [2.97, 9.461, 20.518], [6.901, 5.435, 15.133], [4.961, 1.342, 18.453], [7.318, 10.283, 18.077], [3.379, 4.412, 14.613], [1.705, 8.342, 15.707], [2.604, 4.877, 16.973], [2.31, 10.353, 14.418], [2.003, 6.175, 21.356], [10.312, 2.738, 16.237], [1.95, 10.379, 12.264], [3.736, 8.06, 18.264], [9.293, 0.018, 18.899], [7.588, 4.746, 16.972], [1.689, 2.921, 17.279], [9.491, 8.196, 12.326], [-0.094, 8.794, 17.414], [8.299, 5.849, 19.644], [0.12, 5.002, 19.962], [8.634, 8.708, 15.424], [9.774, 3.527, 12.938], [0.517, 4.161, 15.336], [3.032, 2.518, 19.808], [10.29, 7.535, 15.695], [9.768, 1.239, 17.252], [4.959, 5.733, 14.554], [6.788, 3.713, 12.748]]}, "run_times": ["melt and quench of 2 cells with the learned potential PET-MAD, 64 runs (170 atoms): 2,720 to 5,560 s each on 4 vCPUs (AMD EPYC, Intel Xeon).", "r²SCAN relaxation, 128 runs (170 atoms): 458 to 3,159 s each on 16 vCPUs (AMD EPYC, Intel Xeon).", "HSE06 single point, 4 runs (170 atoms): 828 to 1,350 s each on 16 vCPUs (AMD EPYC, Intel Xeon)."]}